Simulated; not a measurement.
{"formula": "Li3Y2ScSe6", "space_group": "C2/m", "property": "band gap", "method": {"name": "HSE06, without phonons or spin–orbit coupling, but for the values that name the coupling", "program": "dft", "known_error": "In our tests on 150 semiconductors to which it gave 1 to 4 eV, HSE06 missed the measured gap by 0.3 eV on average, and was up to about 1 eV too narrow in ionic ones."}, "notes": ["HSE06's band edges were sought on its k-mesh, at points where the ground state's bands lie at or near their edges, and where its own levels pointed to a narrower gap. So a place that symmetry doesn't fix is usually taken from those bands, and is only rough.", "The change that spin–orbit coupling makes to the gap is from HSE06 made self-consistent with it.", "In our tests on 16 gaps under 4 eV, HSE06 with the coupling was 0.2 eV narrower than measured on average, and it can be 1 eV narrower in an ionic crystal.", "Coordinates of k are in the reciprocal axes of the conventional cell."], "values": {"band_gap_eV": 2.3, "gap_type": "indirect", "valence_top_at": "near k = (0, 0.22, 0)", "conduction_bottom_at": "zone-boundary point k = (0, 1, 0)", "least_direct_gap_eV": 2.86, "least_direct_gap_at": "near k = (0, 0.77, 0)", "band_gap_with_spin_orbit_eV": 2.17, "valence_top_with_spin_orbit_at": "Γ", "least_direct_gap_with_spin_orbit_eV": 2.83}, "structure": {"cell": {"a": 6.926, "b": 11.997, "c": 6.859, "beta": 109.61}, "sites": [["Li", "2a", 0, 0, 0], ["Li", "4g", 0, 0.3369, 0], ["Y", "4h", 0, 0.167, 0.5], ["Sc", "2d", 0, 0.5, 0.5], ["Se", "4i", 0.2609, 0, 0.7463], ["Se", "8j", 0.2433, 0.3395, 0.7487]], "relaxed_in": "r²SCAN", "starting_structure": "a calculated one from the Alexandria database"}, "ground_state": {"method": "r²SCAN", "program": "dft", "energy_above_hull_meV_per_atom": 6, "band_gap_eV": 1.83, "magnetic_order": "none"}, "run_times": {"this_property": ["HSE06 single point with band energies, 2 runs (12 atoms): 35 s (3×3×3 k-mesh, bands at 6 k-points) and 39 s (36 k-points, bands at 4 k-points) on 16 vCPUs (Intel Xeon).", "r²SCAN+SOC single point with band energies (12 atoms, 3×3×3 k-mesh, with a search for the band edges over many further k-points): 6 s on 16 vCPUs (AMD EPYC).", "HSE06+SOC single point with band energies (12 atoms, 3×3×3 k-mesh, bands at 3 k-points): 1.8 min on 32 vCPUs (Intel Xeon).", "Together these used 79 vCPU-minutes."]}}